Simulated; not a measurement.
{"formula": "KCrO2", "space_group": "P6_3/mmc", "property": "electric field gradients and quadrupole couplings", "method": {"name": "r²SCAN+U (U = 1 eV on Cr)", "program": "dft", "known_error": "In our tests on 74 crystals, none a known magnet or with a U, 83 quadrupole couplings lay typically 10% from the measured ones, but small ones can be far off, and in four salts with nearly degenerate d orbitals Fe's Mössbauer splittings were mostly 1.6 to 3 times too large."}, "notes": ["The gradients are for atoms at rest. Vzz is the tensor's principal value of largest size. A coupling is the size of eQVzz/h, for the isotope's tabulated quadrupole moment Q (Stone, IAEA, INDC(NDS)-0833, 2021).", "The gradients are those of the magnetic state, whose order, uneven filling of the orbitals or slight distortion can give a site a gradient or an asymmetry that the structure's symmetry forbids. Where it makes a site's atoms differ, the largest is given. An NQR line leaves out the hyperfine field of that order, which would split it.", "The remaining notes are on the crystal's structure and ground state.", "In our tests on oxides, the gap in r²SCAN with a U missed measured ones by 0.5 eV on average, and was about as often too wide as too narrow.", "r²SCAN+U can choose the wrong magnetic order, or give one to a crystal that really has none."], "caution": "The crystal's structure or ground state is in some doubt; see the notes after the results.", "structure": {"cell": {"a": 3.048, "c": 11.91}, "sites": [["K", "2c", "1/3", "2/3", 0.25], ["Cr", "2a", 0, 0, 0], ["O", "4f", "1/3", "2/3", 0.5858]], "relaxed_in": "r²SCAN+U (U = 1 eV on Cr)", "starting_structure": "a calculated one from the Materials Project"}, "values": {"sites": {"K": {"Vzz_1e21_V_per_m2": -7.72, "asymmetry": 0.01, "Vzz_axis": "along c", "isotope": "39K", "quadrupole_coupling_size_MHz": 11.3, "highest_NQR_line_MHz": 5.63}, "Cr": {"Vzz_1e21_V_per_m2": 1.3, "asymmetry": 0.11, "isotope": "53Cr", "quadrupole_coupling_size_MHz": 4.73, "highest_NQR_line_MHz": 2.37}, "O": {"Vzz_1e21_V_per_m2": -2.32, "asymmetry": 0.05, "isotope": "17O", "quadrupole_coupling_size_MHz": 1.43, "highest_NQR_line_MHz": 0.43}}}, "ground_state": {"method": "r²SCAN+U", "program": "dft", "energy_above_hull_meV_per_atom": 0, "magnetic_order": "antiferromagnetic"}, "notes_on_the_results": {"notes": ["The remaining notes are on the crystal's structure and ground state.", "The lowest calculated mixture of competing phases rests on the fitted energy of Cr, with which that metal's compounds are usually off by 0.1 eV for each of its atoms, and seldom by over 0.3. Alloys and other metal-rich compounds of Cr are left out in r²SCAN+U, and one of them might lower the mixture."]}, "run_times": {"this_property": ["r²SCAN+U single point with electric field gradients (32 atoms, 144 k-points, spin-polarised): 48 s on 16 vCPUs (AMD EPYC)."]}}